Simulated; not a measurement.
{"formula": "K2ZrGe2O7", "space_group": "C2/c", "property": "point defect", "of": {"defect": "Zr on K's site"}, "method": {"name": "HSE06 supercell at one k-point, with the atoms held where r²SCAN left them after a search in PBEsol, and corrected for its size", "program": "VASP 6.6.1, with our DFT code for the band gap and the permittivities, and pydefect 0.10.1 for the correction"}, "notes": ["Charges from +3 to −3 were calculated, in a supercell of 72 atoms whose images lie 9.7 Å apart. There, at one mean-value k-point, away from Γ, VASP relaxed 29 defect structures with PBEsol, and then, with r²SCAN, the best at each charge that the defect held. A relaxation stops, often at its first step in the second functional, once it is predicted to gain under 4 meV more in the first or 8 meV in the second, and that gain is counted. One that runs out of steps may have up to 50 meV left. The size correction (after Kumagai and Oba) uses a static permittivity of 10.4 to 13.9 by axis.", "Each charge's spin was chosen at a k-point that splits degenerate levels, and in PBEsol unless another came close there, so a higher one may be the true one. Only the nearest neighbours are listed, so longer bonds may be left out.", "The remaining notes are on the crystal's structure and ground state.", "The gap in r²SCAN is typically 20 to 30% too narrow, by our tests."], "caution": "Some of these results are doubtful; see the notes after them.", "values": {"host_band_gap_eV": 5.94, "stable_charges": [3, 1, -3], "transition_levels": [{"charges": "+3/+1", "above_valence_band_eV": 2.76, "below_conduction_band_eV": 3.18}, {"charges": "+1/-3", "above_valence_band_eV": 4.7, "below_conduction_band_eV": 1.24}]}, "structure": {"cell": {"a": 9.992, "b": 5.56, "c": 12.964, "beta": 105.21}, "sites": [["K", "8f", 0.1502, 0.2088, 0.6795], ["Zr", "4c", 0.25, 0.25, 0], ["Ge", "8f", 0.0363, 0.2811, 0.3781], ["O", "4e", 0, 0.1391, 0.25], ["O", "8f", 0.1221, 0.4488, 0.8716], ["O", "8f", 0.1268, 0.3404, 0.1022], ["O", "8f", 0.1319, 0.0599, 0.4587]], "relaxed_in": "r²SCAN", "starting_structure": "a measured one from the Crystallography Open Database"}, "ground_state": {"method": "r²SCAN", "program": "our DFT code", "energy_above_hull_meV_per_atom": 0, "magnetic_order": "none"}, "notes_on_the_results": {"notes": ["VASP then ran HSE06 on seven of the defect's structures and on the perfect cell, with the atoms held. Those are the states that were stable in r²SCAN or might become so, with any other spin that lay lowest in PBEsol but that neither of the two could hold, and the hybrid hasn't tested any other charge. The valence-band top is the perfect cell's highest level, moved by r²SCAN's step from its k-point to the true top, and the gap of 5.9 eV is HSE06's by our DFT code.", "As the Fermi level rises through the gap, the defect's charge goes from +3 to +1, then −3. (+3/+1) lies 2.76 eV above the valence-band top and 3.18 eV below the conduction-band bottom. It takes more than one electron at once (negative U), and there the charge +2 lies 1.18 eV higher. (+1/−3) lies 4.70 eV above the valence-band top and 1.24 eV below the conduction-band bottom. It takes more than one electron at once (negative U), and there the charge 0 lies 0.53 eV higher, −1 lies 0.25 eV higher and −2 lies 0.33 eV higher.", "Counting from the valence-band top, the study from r²SCAN's energies, in the same gap, has (+3/+1) at 2.71 eV; (+1/−3) at 4.55 eV.", "At a charge of +3, it has 7 O at 2.07 to 3.24 Å and 1 Ge at 2.92 Å, where K had 9 O at 2.69 to 3.28 Å and 1 Ge at 3.27 Å (of which 3 O are now 3.40 to 4.44 Å away), and lies 1.2 Å off the site. At a charge of +1, it has 6 O at 1.79 to 3.27 Å and 1 Ge at 3.04 Å, where K had 9 O at 2.69 to 3.28 Å and 1 Ge at 3.27 Å (of which 3 O are now 3.59 to 4.58 Å away), and lies 1.1 Å off the site, and one O atom has moved 2.0 Å towards the defect's site. At a charge of −3, it has 6 O at 1.93 to 2.40 Å and 1 Ge at 3.26 Å, where K had 9 O at 2.69 to 3.28 Å and 1 Ge at 3.27 Å (of which 3 O are now 3.86 to 4.35 Å away), and lies 0.8 Å off the site, and one O atom has moved 1.8 Å towards the defect's site.", "At a charge of −1 and −3 at least one starting structure didn't settle, or rearranged the whole cell, and is left out. Where Zr has a partly filled d or f shell, its levels are less sure, since its structures and spins come from semilocal functionals, and a hybrid too can misplace such a shell.", "HSE06 often makes so wide a gap too narrow, by a few tenths of an eV or, in the widest, by over 2 eV, so levels may lie further from one edge or both than is given, and one just inside the true gap may be missed."], "on_the_method": {"known_error": "This sort of defect wasn't checked systematically, but donors' levels deeper than 0.1 eV were 0.3 eV from measured ones on average, and anion vacancies' 0.5 eV."}}, "run_times": {"this_property": ["Our DFT code, r²SCAN single point (24 atoms, 32 k-points): 12 s on 4 vCPUs (AMD EPYC).", "Our DFT code, HSE06 single point with band energies (24 atoms, 15 k-points, bands at 2 k-points): 73 s on 16 vCPUs (Intel Xeon).", "Our DFT code, r²SCAN single point with band energies (24 atoms, 54 k-points, bands at 4 k-points): 30 s on 4 vCPUs (Intel Xeon).", "Our DFT code, r²SCAN DFPT Γ-point phonons, permittivity and Born charges with their ground state (24 atoms, 32 k-points, further k-points of its own for the field's response): 41 s on 16 vCPUs (AMD EPYC).", "pydefect, finite-size charge corrections, 38 runs: 2 to 4 s each on 4 vCPUs, summing to 94 s.", "Its runs, timed or not, include those on the perfect crystal, and the semilocal search for the defect's structures."]}}